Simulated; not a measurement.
{"formula": "BiInS3", "space_group": "Pnma", "property": "point defect", "of": {"defect": "Mg on In's site"}, "method": {"name": "r²SCAN+rVV10 supercell at one k-point, searched from several starting structures in PBEsol, corrected for its size, and set against HSE06's band edges", "program": "VASP 6.6.1, with our DFT code for the band edges and the permittivity, and pydefect 0.10.1 for the correction", "known_error": "Twenty-four acceptors' levels were 0.26 eV from measured ones on average, and mostly too deep; formation energies were 0.5 eV off for Schottky and Frenkel pairs, nearly all in halides, and a like calculation of neutral oxygen vacancies was 0.8 eV off."}, "notes": ["Charges from +3 to −1 were calculated, in a supercell of 60 atoms whose images lie 10.1 Å apart. There, at one mean-value k-point, away from Γ, VASP relaxed twelve defect structures with PBEsol, and then, with r²SCAN+rVV10, the best at each charge that the defect held. A relaxation stops, often at its first step in the second functional, once it is predicted to gain under 4 meV more in the first or 8 meV in the second, and that gain is counted. One that runs out of steps may have up to 50 meV left. The size correction (after Kumagai and Oba) uses a static permittivity of 18 to 35 by axis.", "This Mg has no valence electron left to give once the defect's charge is −1, so at +1 the further holes are on the host's atoms, some of which may have formed a new bond. Only the nearest neighbours are listed, so longer bonds may be left out.", "The remaining notes are on the crystal's structure and ground state.", "Without spin–orbit coupling, the gap in r²SCAN+rVV10 of a compound of Pb, Bi or Po can be far wider than the real one, as it is in PbTe and Bi₂Te₃.", "With spin–orbit coupling a gap in r²SCAN+rVV10 is usually too narrow, so it needn't be nearer the real one than the gap without."], "caution": "Some of these results are doubtful; see the notes after them.", "values": {"host_band_gap_eV": 2.17, "stable_charges": [1, -1], "transition_levels": [{"charges": "+1/-1", "above_valence_band_eV": 0.51, "below_conduction_band_eV": 1.67}], "formation_energy_with_fermi_level_at_valence_band_top_eV": {"+1": 0.62, "-1": 1.64}, "formation_energy_with_fermi_level_in_mid_gap_eV": 0.55, "growth_for_these_energies": {"favours_the_defect": "most", "chemical_potentials_from_elements_at_0_K_eV": {"Mg": -3.43, "In": -1.98}, "in_equilibrium_with": ["elemental S", "solid Bi₂S₃ from the Materials Project", "solid MgIn₂S₄ from the Materials Project"]}}, "structure": {"cell": {"a": 9.333, "b": 3.903, "c": 13.11}, "sites": [["Bi", "4c", 0.0166, 0.25, 0.155], ["In", "4c", 0.1571, 0.25, 0.5428], ["S", "4c", 0.1605, 0.25, 0.9776], ["S", "4c", 0.3053, 0.25, 0.7095], ["S", "4c", 0.4965, 0.25, 0.1153]], "relaxed_in": "r²SCAN+rVV10", "starting_structure": "a calculated one from the Alexandria database"}, "ground_state": {"method": "r²SCAN+rVV10", "program": "our DFT code", "energy_above_hull_meV_per_atom": 0, "magnetic_order": "none"}, "notes_on_the_results": {"notes": ["Aligned by the mean electrostatic potential, HSE06's valence-band top lies 0.31 eV below r²SCAN+rVV10's, and its conduction-band bottom 0.15 eV above r²SCAN+rVV10's, whose gap is 1.72 eV with the supercell's settings. These values leave out spin–orbit coupling, which narrows the ground state's gap by 0.32 eV. Unless it is said below, a deep level stays put while those edges move, so its depth changes by that edge's shift.", "The level (+1/−1) takes more than one electron at once (negative U), and there the charge 0 lies 0.21 eV higher with its hole self-trapped (and its self-interaction taken out).", "At a charge of −1, it has 6 S at 2.51 to 2.72 Å, where In had 6 S at 2.56 to 2.73 Å. At a charge of +1, it has 6 S at 2.42 to 2.76 Å, where In had 6 S at 2.56 to 2.73 Å, and lies 0.5 Å off the site, and 2 S atoms have moved 0.7 to 0.8 Å towards the defect's site.", "The following capture's numbers are only for information, and aren't settled, since one of its two states is never stable. At a charge of 0 the defect can capture an electron from the conduction-band bottom, which frees 1.88 eV. The atoms then move, by 5.4 amu^½ Å in mass-weighted distance, and give 0.58 eV to phonons, so the emission peaks at 1.30 eV. Of that relaxation, 0.13 eV is the correction for the cell's size, mostly for the ions' polarisation beyond it. The motion and its forces are only those within the cell. By the forces that set off that motion, the phonons' mean energy is 24 meV, and so the Huang–Rhys factor is 24. That makes the band 0.28 eV wide at half its height in the cold, and 0.42 eV at 300 K. The two states' parabolas cross 0.73 eV up, which is the classical barrier to capture without light. Any error in HSE06's gap passes into these energies. This capture is at the level (0/−1), 0.30 eV above the valence-band top and 1.88 eV below the conduction-band bottom. That isn't among the levels above, since the state at a charge of 0 misses being stable by 0.21 eV where it comes nearest. In that state the hole traps itself. It is shared by two S, which close from 3.57 to 3.27 Å and hold 35% and 33% of its orbital.", "With the Fermi level at the valence-band top, the formation energy is 1.34 eV at a charge of 0. By these runs that charge is never stable.", "With the Fermi level less than 0.54 eV below the conduction-band bottom its energy is below zero, so it would form until it had pushed the Fermi level back.", "The remaining notes are on the crystal's structure and ground state.", "Learned potentials relaxed some other structures of this formula and put them higher, and DFT didn't calculate them, so one may still be lower."]}, "run_times": {"this_property": ["Our DFT code, r²SCAN single point, 2 runs (20 atoms): 10 s (20 k-points) and 20 s (84 k-points) on 4 vCPUs (AMD EPYC).", "Our DFT code, r²SCAN single point with band energies, 2 runs (20 atoms, 20 k-points): 10 s (bands at 32 k-points) and 13 s (bands at 67 k-points) on 16 vCPUs (AMD EPYC).", "Our DFT code, r²SCAN single point with band energies, 3 runs (20 atoms): from 15 s (20 k-points, bands at 10 k-points) to 16 s (20 k-points, bands at 17 k-points) on 4 vCPUs (AMD EPYC), summing to 46 s.", "Our DFT code, HSE06 single point with band energies (20 atoms, 24 k-points, bands at 3 k-points): 90 s on 32 vCPUs (AMD EPYC).", "Our DFT code, r²SCAN DFPT Γ-point phonons, permittivity and Born charges with their ground state (20 atoms, 36 k-points, further k-points of its own for the field's response): 70 s on 16 vCPUs (AMD EPYC).", "pydefect, finite-size charge corrections, 20 runs: 2 to 3 s each on 4 vCPUs (AMD EPYC), summing to 47 s.", "Its runs, timed or not, include those on the perfect crystal, and any on an element, but not those behind its hull of competing phases."]}}